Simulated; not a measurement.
{"material": "Pm-3m TiRe(110) on Pnma Ni₃B(011)", "family": "joints between two conductors", "design": {"substrate": "Ni3B", "film": "TiRe", "fit": 1}, "method": "One abrupt interface between two stoichiometric slabs in vacuum, at 0 K, with the film strained to the substrate. Indices are on the axes of each space group's standard setting. Each crystal was relaxed beforehand in r²SCAN+rVV10 in VASP. The learned potential PET-MAD ranked its faces and endings, and with D3 chose the arrangement, and but for magnetic metals and some other magnets set the film's thinning and inner displacements and each slab's far face, which DFT holds as they are. r²SCAN+rVV10 in our DFT code (PAW, 480 eV, dipole correction) relaxed up to 6 Å on each side of the interface, and the same atoms of each slab alone, for up to three pairs of endings. The values are those of the pair with the highest work of separation less the cost of its two cuts, which is the potential's less what the bare slabs gain in DFT.", "check_against_measurements": {"summary": "The works were compared with published values for 30 pairs. The 6 pairs of solid elements, whose values rest on estimated surface energies, were 0.27 J/m² off (root mean square), but the 24 of a metal on a carbide, nitride or boride, mostly measured as liquid drops and then raised by 28% (the median by which the solid metals' calculated surface energies exceed their liquids' measured surface tensions), were 1.3 J/m² too high on average, and their differences hardly beat predicting none (1.15 against 1.26 J/m²). The work functions of 41 faces, nearly all of elements, were 0.31 eV off, and 0.11 eV too low on average. Works between other compounds, and the distance, are unchecked. About a fifth of the library was added after this comparison: most of its magnets, ordered alloys and semimetals, every crystal of over 24 atoms, and those with Pr, Nd or a noble gas.", "properties": {"work of separation": {"bar": "missed, with an error in a change of 1.18 J/m², against a bar of 0.45 and 1.44 for predicting no change", "least_change_taken_as_resolved": "1.45 J/m²"}, "contact potential": {"bar": "missed, with an error in a change of 0.41 eV, against a bar of 0.30 and 0.82 for predicting no change", "least_change_taken_as_resolved": "0.45 eV"}}}, "warnings": ["Nothing tests how far the two crystals would react in time, or whether this interface could be grown. Other faces, endings or oxygen contents can give very different values."], "substrate": {"formula": "Ni3B", "space_group": "Pnma", "lattice_lengths_A": [5.139, 6.54, 4.328], "face": "(011)", "cells_in_the_ending": 1, "outer_planes_before_relaxing": "Ni₂, Ni₂ at 0.3 Å, B₂ at 0.7 Å, Ni₂ at 1.0 Å", "on_the_relaxed_bare_face": "each element's outermost atom lies at a depth of 0.0 Å for Ni and 0.5 Å for B", "bare_work_function_eV": 4.89}, "film": {"formula": "TiRe", "space_group": "Pm-3m", "lattice_lengths_A": [3.097, 3.097, 3.097], "face": "(110)", "cells_in_the_ending": 1, "outer_planes_before_relaxing": "TiRe, TiRe at 2.2 Å", "on_the_relaxed_bare_face": "each element's outermost atom lies at a depth of 0.0 Å for Re and 0.0 Å for Ti", "note": "The lattice lengths are the unstrained crystal's, and the bare levels the strained film's.", "bare_work_function_eV": 4.78}, "fit": "3 cells of TiRe(110) on 1 of Ni₃B(011), with [1-11] along [100], in 40.3 Å² and 100 atoms; the film is strained by +3.4% and −4.2% in the plane and +0.7% along its normal", "values": {"work_of_separation_J_per_m2": 5.14, "shortest_distance_across_A": 2.15, "contact_potential_eV": -0.11}, "standard_errors": {"work_of_separation_J_per_m2": 0.04, "contact_potential_eV": 0.16, "shortest_distance_across_A": 0.01}, "definitions": {"work_of_separation_J_per_m2": "The energy to part the interface into two relaxed slabs, with the film still strained.", "shortest_distance_across_A": "The shortest distance between an atom of the substrate and one of the film.", "contact_potential_eV": "The film's work function less the substrate's, on the bare faces that join.", "standard_errors": "Rough allowances for tied endings, a field in a slab, charge in r²SCAN's bands or a semimetal's gap on the k-mesh. They aren't statistical, and leave out the method's own error."}, "search": ["the learned potential PET-MAD, with D3's dispersion, relaxed 32 placings of 3 pairs of endings, and has a work of separation of 5.67 J/m² for this one", "Ni₃B ends, before relaxing and in one cell of its face, in Ni₂, Ni₂ at 0.3 Å, B₂ at 0.7 Å, Ni₂ at 1.0 Å", "TiRe ends, before relaxing and in one cell of its face, in TiRe, TiRe at 2.2 Å"], "other_endings": ["in the same DFT with Ni₃B ending in Ni₂, B₂ at 0.3 Å, Ni₂ at 0.7 Å, Ni₂ at 1.4 Å, which ranks 0.19 J/m² behind: contact potential +0.22 eV and work of separation 5.22 J/m², with a bare work function of 4.57 eV for Ni₃B and Re–B nearest across (its joined cell's furthest atom, of Ni, moved 0.62 Å)", "in the same DFT with Ni₃B ending in Ni, Ni at 0.9 Å, Ni₂ at 1.2 Å, B₂ at 1.6 Å (the cut goes through a plane of Ni₂, and leaves it partly filled, with Ni), which ranks 0.39 J/m² behind: contact potential +0.19 eV and work of separation 5.02 J/m², with a bare work function of 4.59 eV for Ni₃B and Re–B nearest across (its joined cell's furthest atom, of Ni, moved 0.59 Å)", "another pair of endings ties with the first, in this ranking or in the potential's alone, so its values could have come first"], "bonding": "shortest distance across 2.15 Å (Re–B, the film's atom first); contacts within 1.17 times their covalent radii and 0.7 Å of both atoms' shortest: Re–B 7.4 per nm² at 2.15–2.55 Å, Ti–Ni 17.4 per nm² at 2.24–2.88 Å, Re–Ni 22.3 per nm² at 2.47–2.88 Å, Ti–B 7.4 per nm² at 2.67–2.78 Å", "structure": {"cell_A": [[5.139, 0.0, 0.0], [0.0, 7.842, 0.0], [0.0, 0.0, 40.32]], "symbols": "Ni Ni Ni Ni B B Ni Ni Ni Ni B B Ni Ni Ni Ni Ni Ni Ni Ni B B Ni Ni Ni Ni B B Ni Ni Ni Ni Ni Ni Ni Ni B B Ni Ni Ni Ni B B Ni Ni Ni Ni Ni Ni Ni Ni B B Ni Ni Ni Ni B B Ni Ni Ni Ni Ti Re Ti Re Ti Re Ti Re Ti Re Ti Re Ti Re Ti Re Ti Re Ti Re Ti Re Ti Re Ti Re Ti Re Ti Re Ti Re Ti Re Ti Re", "substrate_atoms": 64, "positions_from_the_learned_potential_A": [[0.06, 1.82, 7.22], [2.51, 5.74, 7.22], [4.34, 7.35, 7.37], [3.36, 3.43, 7.37], [1.93, 2.11, 7.67], [0.63, 6.03, 7.67], [1.58, 0.01, 7.91], [0.99, 3.94, 7.92], [3.42, 1.35, 8.7], [4.29, 5.27, 8.7], [3.16, 7.02, 8.94], [4.55, 3.1, 8.94], [0.94, 1.86, 9.42], [1.63, 5.78, 9.42], [4.98, 7.48, 9.74], [2.73, 3.56, 9.74], [0.15, 4.09, 10.58], [2.42, 0.17, 10.58], [4.19, 1.9, 10.93], [3.52, 5.82, 10.93], [1.97, 4.58, 11.27], [0.6, 0.66, 11.27], [1.65, 2.36, 11.63], [0.92, 6.28, 11.63], [3.5, 3.77, 12.29], [4.21, 7.69, 12.29], [3.17, 1.56, 12.63], [4.53, 5.48, 12.63], [0.93, 4.23, 12.97], [1.64, 0.31, 12.97], [5.0, 2.01, 13.32], [2.71, 5.93, 13.32], [0.14, 6.51, 14.19], [2.43, 2.58, 14.19], [4.21, 4.29, 14.54], [3.5, 0.37, 14.54], [1.96, 6.96, 14.88], [0.6, 3.04, 14.88], [1.64, 4.75, 15.23], [0.93, 0.83, 15.23], [3.48, 6.17, 15.88], [4.23, 2.24, 15.89], [3.17, 3.9, 16.21], [4.53, 0.02, 16.23], [0.92, 6.63, 16.61], [1.63, 2.7, 16.61], [4.96, 4.42, 16.92], [2.73, 0.55, 16.92], [0.18, 1.02, 17.77], [2.4, 4.91, 17.72], [4.11, 6.72, 18.11], [3.57, 2.7, 18.14], [1.99, 1.54, 18.59], [0.59, 5.51, 18.42], [1.84, 7.23, 18.76], [0.77, 3.24, 18.82], [3.46, 0.7, 19.95], [4.16, 4.68, 19.56], [3.26, 6.52, 20.14], [4.71, 2.96, 20.48], [0.71, 1.15, 20.16], [1.81, 5.17, 20.04], [0.09, 6.69, 20.16], [2.57, 2.92, 20.26], [1.32, 5.9, 33.1], [0.46, 0.67, 33.01], [4.74, 7.21, 30.89], [2.17, 7.21, 30.94], [1.32, 5.9, 28.73], [0.46, 0.67, 28.71], [4.74, 7.2, 26.52], [2.16, 7.2, 26.52], [1.3, 5.9, 24.29], [0.46, 0.67, 24.35], [4.63, 7.26, 22.24], [2.08, 7.2, 21.95], [3.03, 0.68, 33.1], [2.17, 3.29, 33.01], [1.32, 1.98, 30.89], [3.89, 1.98, 30.94], [3.03, 0.67, 28.73], [2.18, 3.29, 28.71], [1.32, 1.98, 26.53], [3.89, 1.99, 26.54], [3.02, 0.67, 24.37], [2.19, 3.31, 24.34], [1.34, 2.01, 22.25], [3.92, 1.96, 22.2], [4.74, 3.29, 33.1], [3.89, 5.9, 33.01], [3.03, 4.6, 30.89], [0.46, 4.6, 30.94], [4.74, 3.29, 28.73], [3.89, 5.9, 28.71], [3.03, 4.6, 26.52], [0.47, 4.6, 26.52], [4.76, 3.31, 24.35], [3.87, 5.89, 24.31], [3.09, 4.59, 22.12], [0.48, 4.56, 22.03]], "relaxed_positions_A": [[0.06, 1.82, 7.22], [2.51, 5.74, 7.22], [4.34, 7.35, 7.37], [3.36, 3.43, 7.37], [1.93, 2.11, 7.67], [0.63, 6.03, 7.67], [1.58, 0.01, 7.91], [0.99, 3.94, 7.92], [3.42, 1.35, 8.7], [4.29, 5.27, 8.7], [3.16, 7.02, 8.94], [4.55, 3.1, 8.94], [0.94, 1.86, 9.42], [1.63, 5.78, 9.42], [4.98, 7.48, 9.74], [2.73, 3.56, 9.74], [0.15, 4.09, 10.58], [2.42, 0.17, 10.58], [4.19, 1.9, 10.93], [3.52, 5.82, 10.93], [1.97, 4.58, 11.27], [0.6, 0.66, 11.27], [1.65, 2.36, 11.63], [0.92, 6.28, 11.63], [3.5, 3.77, 12.29], [4.21, 7.69, 12.29], [3.17, 1.56, 12.63], [4.53, 5.48, 12.63], [0.93, 4.23, 12.97], [1.64, 0.31, 12.97], [5.0, 2.01, 13.32], [2.71, 5.93, 13.32], [0.14, 6.51, 14.19], [2.43, 2.58, 14.19], [4.21, 4.29, 14.54], [3.5, 0.37, 14.54], [1.96, 6.96, 14.88], [0.6, 3.04, 14.88], [1.64, 4.75, 15.23], [0.93, 0.83, 15.23], [3.48, 6.17, 15.88], [4.23, 2.24, 15.89], [3.17, 3.9, 16.21], [4.53, 0.02, 16.24], [0.92, 6.62, 16.6], [1.63, 2.7, 16.61], [4.97, 4.42, 16.93], [2.72, 0.55, 16.92], [0.17, 1.02, 17.78], [2.41, 4.92, 17.73], [4.14, 6.72, 18.13], [3.54, 2.7, 18.15], [1.99, 1.5, 18.6], [0.59, 5.49, 18.42], [1.82, 7.2, 18.77], [0.78, 3.21, 18.83], [3.47, 0.69, 19.95], [4.17, 4.65, 19.58], [3.25, 6.5, 20.11], [4.68, 2.88, 20.43], [0.73, 1.11, 20.18], [1.81, 5.14, 20.04], [0.09, 6.65, 20.2], [2.56, 2.9, 20.29], [1.31, 5.92, 33.14], [0.46, 0.69, 33.05], [4.74, 7.23, 30.93], [2.17, 7.23, 30.99], [1.31, 5.92, 28.77], [0.46, 0.69, 28.76], [4.74, 7.22, 26.56], [2.16, 7.22, 26.57], [1.3, 5.92, 24.33], [0.45, 0.69, 24.39], [4.63, 7.26, 22.27], [2.07, 7.2, 21.96], [3.03, 0.7, 33.14], [2.17, 3.31, 33.05], [1.31, 2.0, 30.93], [3.88, 2.0, 30.99], [3.03, 0.69, 28.77], [2.17, 3.31, 28.76], [1.31, 2.0, 26.58], [3.88, 2.0, 26.58], [3.01, 0.68, 24.41], [2.18, 3.32, 24.36], [1.33, 2.04, 22.29], [3.91, 1.96, 22.22], [4.74, 3.31, 33.14], [3.88, 5.92, 33.05], [3.03, 4.62, 30.93], [0.46, 4.62, 30.99], [4.74, 3.31, 28.77], [3.88, 5.92, 28.76], [3.03, 4.62, 26.56], [0.46, 4.62, 26.57], [4.75, 3.32, 24.41], [3.87, 5.91, 24.35], [3.09, 4.6, 22.14], [0.49, 4.59, 22.06]], "largest_force_eV_per_A": 0.034}, "run_times": ["structure search with the learned potential PET-MAD and D3 (100 atoms): 227 s on 16 vCPUs (Intel Xeon).", "r²SCAN+rVV10 relaxation of a slab in our DFT code, 7 runs (36 to 100 atoms): 63 to 418 s each on 16 vCPUs (Intel Xeon).", "r²SCAN+rVV10 single point of a slab in our DFT code, 7 runs (36 to 100 atoms): 63 to 450 s each on 16 vCPUs (Intel Xeon)."]}